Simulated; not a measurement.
{"formula": "Mo2Fe", "space_group": "I4/mcm", "property": "relaxed structure and formation energy", "method": {"name": "r²SCAN", "program": "dft", "known_error": "On magnetic metals in our tests, it missed measured formation enthalpies by 0.08 eV per atom and volumes by 2% on average. Its competing phases and elements may have used any of our builds. Put on one zero, their energies agreed within 0.13 meV per atom in nine of ten, but about one magnetic run in fifty ended in another state."}, "notes": ["A learned potential took the relaxation's first steps, and DFT finished it. No distortion of lower symmetry was looked for, except any that an order of spins or orbitals brings, so the crystal may be unstable against one.", "The hull is built from a list of measured and predicted phases of these elements, in the same method. Most of those were relaxed by a learned potential and then loosely by DFT, which in a few left the potential's cell as it was.", "In our tests the cohesive energies of 22 transition metals missed by 0.4 eV per atom on average, and a compound carries its elements' errors in proportion.", "The states at the Fermi level are averaged over about 0.1 eV.", "The formation energy is relative to bcc Mo and ferromagnetic bcc Fe.", "r²SCAN puts the magnetic metals Cr, Fe and Co too low in energy beside many of their compounds, so one that has been made can seem unstable, most of all where that element is among its competing phases. In our tests, the formation energies of CoSb, Co₂P, Zr₂Co, HfCo₂, FeGe, FeSi and Cr₃Si lay about 0.1 to 0.2 eV per atom above measured ones, but those of Pt's alloys with Cr or Fe (CrPt₃, FePt, FePt₃ and Fe₃Pt) lay about as far below.", "r²SCAN can give a metal moments that are too large, or that the real one lacks, and can choose the wrong order."], "values": {"formation_energy_eV_per_atom": 0.265, "energy_above_hull_meV_per_atom": 265, "cohesive_energy_eV_per_atom": 5.04, "band_gap_eV": 0.0, "states_at_fermi_level_per_eV_per_atom": 1.08, "unenhanced_sommerfeld_coefficient_mJ_per_K2_per_mol_of_atoms": 2.55, "density_g_per_cm3": 9.72, "volume_Å3_per_atom": 14.11, "magnetic_order": "antiferromagnetic", "kind_of_order_is_decided_in_this_method": true, "net_moment_μB_per_formula_unit": 0.0, "dimensions_of_bonding": 3, "is_polar": false, "nearest_neighbours_Å": {"Fe–Fe": 2.43, "Mo–Fe": 2.54}, "neighbours": {"Mo": "4 Fe at 2.54 Å and 11 Mo at 2.62 to 3.15 Å", "Fe": "2 Fe at 2.43 Å and 8 Mo at 2.54 Å"}, "lowest_mixture_of_other_formulas": [{"formula": "Mo", "share_of_atoms": 0.667}, {"formula": "Fe", "share_of_atoms": 0.333}], "energy_above_that_mixture_meV_per_atom": 265}, "structure": {"cell": {"a": 5.898, "c": 4.866}, "sites": [["Mo", "8h", 0.1573, 0.6573, 0], ["Fe", "4a", 0, 0, 0.25]], "relaxed_in": "r²SCAN", "before_relaxation": {"source": "a calculated one from the Alexandria database", "space_group": "I4/mcm", "cell": {"a": 5.928, "c": 4.851}, "sites": [["Mo", "8h", 0.1577, 0.6577, 0], ["Fe", "4a", 0, 0, 0.25]]}}, "notes_on_the_results": {"notes": ["Another structure of this formula, one built by analogy with a form of Mo₂Ru, in space group P4_2/mnm, lies 170 meV per atom below the crystal. That structure has a formation energy of 0.096 eV per atom and 14.3 Å³ per atom, and is listed with 30 atoms in its primitive cell. On its own mesh of k-points, that structure's gap is zero in r²SCAN."]}, "run_times": {"relaxation_and_ground_state": ["The learned potential PET-OMat, first guess at the structure, which DFT may not use (6 atoms): 6 s on 4 vCPUs (AMD EPYC).", "r²SCAN single point, 12 runs: from 8 s (6 atoms, 8×8×8 k-mesh, light settings) to 58 s (12 atoms, 256 k-points, spin-polarised, light settings) on 4 vCPUs (Intel Xeon), summing to 4.8 min.", "r²SCAN single point, 9 runs (spin-polarised): from 17 s (12 atoms, 256 k-points, light settings) to 65 s (24 atoms, 128 k-points, light settings) on 16 vCPUs (Intel Xeon), summing to 4.9 min.", "r²SCAN relaxation, 6 runs (spin-polarised, 6 steps): from 14 s (6 atoms, 8×8×8 k-mesh) to 31 s (12 atoms, 180 k-points) on 16 vCPUs (Intel Xeon), summing to 2.1 min.", "r²SCAN relaxation, 2 runs (6 atoms, 360 k-points, spin-polarised, 9 steps): 45 to 49 s each on 4 vCPUs (Intel Xeon).", "r²SCAN single point with band energies (12 atoms, 500 k-points, bands at 138 k-points, spin-polarised): 38 s on 16 vCPUs (Intel Xeon).", "Together these used 2.5 vCPU-hours."]}}